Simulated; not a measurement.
{"formula": "YMn8Fe4", "space_group": "Cm", "property": "surface energy and work function", "of": {"face": "(0 0 1)", "terminations": ["2 Mn, with 2 Mn at 0.93 Å and 2 Fe at 1.68 Å beneath it as cut", "Y, with 2 Fe at 0.09 Å beneath it as cut"]}, "method": {"name": "r²SCAN on a slab", "program": "dft", "known_error": "In our r²SCAN tests on four faces of Fe and Ni, work functions were 0.25 to 1.0 eV too low, and Fe's mean surface energy matched measurement; other magnets' are untested."}, "notes": ["The slab was started in the crystal's magnetic order, and no other was tried at the face.", "The surface stress is rough: in our test on one face of a metal, it went from 0.8 to 1.9 N/m with the mesh and the thickness.", "The moments are sizes, for each element's outermost atoms, however deep those lie. Each is within a sphere whose radius is about 0.4 of its atom's shortest bond, so a change in that bond at the face changes the value by that alone.", "The cut breaks 26.7 Mn–Fe (2.50 to 2.72 Å), 20.0 Y–Mn (3.00 to 3.18 Å), 6.7 Mn–Mn (2.69 to 2.75 Å) and 6.7 Y–Fe (3.16 Å) bonds per nm², for the two new faces together.", "The slab's two sides differ, so its energy and stress are their means, and any pair of numbers is in the order of the terminations.", "The slab is bare and stoichiometric. A learned potential (PET-OMat) chose its cut and starting positions, from which r²SCAN relaxed it, with its middle held. A reconstruction may have been missed, and no other thickness was tried.", "The remaining notes are on the crystal's structure and ground state.", "r²SCAN puts the magnetic metals Cr, Fe and Co too low in energy beside many of their compounds, so one that has been made can seem unstable, most of all where that element is among its competing phases.", "r²SCAN can give a metal moments that are too large, or that the real one lacks, and can choose the wrong order.", "r²SCAN's large moments on Mn made several metals' volumes over 5% too large in our tests."], "structure": {"cell": {"a": 12.396, "b": 4.834, "c": 8.734, "beta": 134.78}, "sites": [["Y", "2a", 0, 0, 0], ["Mn", "2a", 0.0006, 0, 0.6451], ["Mn", "2a", 0.0126, 0, 0.3712], ["Mn", "2a", 0.2847, 0, 0.7947], ["Mn", "2a", 0.3554, 0, 0.3706], ["Mn", "2a", 0.507, 0, 0.8043], ["Mn", "2a", 0.5086, 0, 0.2376], ["Mn", "2a", 0.6392, 0, 0.654], ["Mn", "2a", 0.7244, 0, 0.2389], ["Fe", "4b", 0.2546, 0.2443, 0.0152], ["Fe", "4b", 0.2612, 0.2508, 0.5286]], "relaxed_in": "r²SCAN", "starting_structure": "a calculated one from the Materials Project", "slab": {"atoms": 26, "thickness_A": 12.4, "surface_cell": {"a": 4.83, "b": 6.65, "gamma": 68.7}}}, "values": {"mean_surface_energy_J_per_m2": 1.87, "work_function_eV": [3.78, 3.44], "mean_tensile_surface_stress_averaged_over_directions_N_per_m": 1.5, "outer_atoms_move_out_from_slab_middle_A": [{"Mn": 0.07}, {"Y": -0.04}], "moment_within_spheres_of_topmost_atoms_μB": [{"Mn": 4.03, "Fe": 2.15}, {"Mn": 3.5, "Fe": 2.87}], "their_moment_within_spheres_in_the_crystal_μB": [{"Mn": 3.32, "Fe": 1.96}, {"Mn": 3.52, "Fe": 2.35}]}, "ground_state": {"method": "r²SCAN", "program": "dft", "energy_above_hull_meV_per_atom": 66, "magnetic_order": "ferrimagnetic"}, "notes_on_the_results": {"notes": ["Another cut of this face gives 1.8 J/m², as the mean of its two sides.", "The remaining notes are on the crystal's structure and ground state.", "The crystal's relaxation began in space group I4/mmm with 13 atoms in the primitive cell, and didn't keep that symmetry."]}, "run_times": {"this_property": ["The learned potential PET-OMat, first guess at the structure, which DFT may not use (13 atoms): 9 s on 4 vCPUs (AMD EPYC).", "The learned potential PET-OMat, screening and relaxations of candidate slabs, 4 runs (at most 96 atoms): from 57 s (1 face) to 4.5 min (13 faces) on 16 vCPUs, summing to 8.3 min.", "r²SCAN relaxation in a fixed cell, 6 runs (spin-polarised, cell with vacuum): from 2.1 min (26 atoms, 64 k-points, 6 steps) to 4.9 min (39 atoms, 40 k-points, 7 steps) on 16 vCPUs (AMD EPYC), summing to 21 min.", "r²SCAN single point, 9 runs (spin-polarised): from 2.4 min (26 atoms, 144 k-points, cell with vacuum) to 4.6 min (13 atoms, 1,584 k-points) on 16 vCPUs (AMD EPYC), summing to 30 min.", "Together these used 16 vCPU-hours.", "These runs were for 6 cuts of its faces together."]}}